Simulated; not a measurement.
{"formula": "Ba2In5P5", "space_group": "Pnma", "property": "point defect", "of": {"defect": "O on P's site", "site": ["P", "4c", 0.3849, 0.25, 0.5116]}, "method": {"name": "r²SCAN+rVV10 supercell at one k-point, searched from several starting structures in PBEsol, corrected for its size, and set against HSE06's band edges", "program": "VASP 6.6.1, with our DFT code for the band edges and the permittivity, and pydefect 0.10.1 for the correction"}, "notes": ["O₂ is taken as no richer than at 1000 K and 1 bar, and all else is at 0 K.", "Only the nearest neighbours are listed, so longer bonds may be left out."], "caution": "The crystal's structure or ground state is in some doubt; see the notes after the results.", "values": {"host_band_gap_eV": 0.86, "stable_charges": [1, -1], "transition_levels": [{"charges": "+1/-1", "above_valence_band_eV": 0.38, "below_conduction_band_eV": 0.48}], "formation_energy_with_fermi_level_at_valence_band_top_eV": {"+1": 2.05, "0": 2.6, "-1": 2.81}, "formation_energy_with_fermi_level_in_mid_gap_eV": 2.38, "growth_for_these_energies": {"favours_the_defect": "most", "chemical_potentials_from_elements_at_0_K_eV": {"O": -4.14, "P": -0.68}, "in_equilibrium_with": ["solid InP from the Materials Project", "solid BaIn₄ from the Materials Project", "solid Ba₃(PO₄)₂ from the Materials Project"]}, "capture_of_a_carrier": {"charge_before": 0, "captures": "hole", "zero_phonon_line_eV": 0.54, "relaxation_energy_eV": 0.16, "mean_phonon_energy_meV": 20, "huang_rhys_factor": 8.1, "classical_barrier_to_nonradiative_capture_eV": 0.23, "emission_peak_if_radiative_eV": 0.38, "emission_width_at_300_K_eV": 0.22}}, "structure": {"cell": {"a": 17.316, "b": 4.17, "c": 17.519}, "sites": [["Ba", "4c", 0.0196, 0.25, 0.1216], ["Ba", "4c", 0.0415, 0.25, 0.63], ["In", "4c", 0.1576, 0.25, 0.3102], ["In", "4c", 0.1717, 0.25, 0.9412], ["In", "4c", 0.2897, 0.25, 0.6258], ["In", "4c", 0.3134, 0.25, 0.2767], ["In", "4c", 0.3298, 0.25, 0.9725], ["P", "4c", 0.084, 0.25, 0.4412], ["P", "4c", 0.1046, 0.25, 0.8088], ["P", "4c", 0.3025, 0.25, 0.1249], ["P", "4c", 0.3849, 0.25, 0.5116], ["P", "4c", 0.3917, 0.25, 0.7353]], "relaxed_in": "r²SCAN+rVV10", "starting_structure": "a measured one from the Crystallography Open Database"}, "ground_state": {"method": "r²SCAN+rVV10", "program": "our DFT code", "energy_above_hull_meV_per_atom": 0, "magnetic_order": "none"}, "notes_on_the_results": {"notes": ["Charges from +1 to −1 were calculated, in a supercell of 144 atoms whose images lie 12.5 Å apart. There, at one mean-value k-point, away from Γ, VASP relaxed 13 defect structures with PBEsol, and then, with r²SCAN+rVV10, the best at each charge that the defect held. A relaxation stops, often at its first step in the second functional, once it is predicted to gain under 4 meV more in the first or 8 meV in the second, and that gain is counted. One that runs out of steps may have up to 50 meV left. The size correction (after Kumagai and Oba) uses a static permittivity of 18 to 22 by axis. Of three sites it is on the one that is lowest at a charge of +1, by 0.18 and 0.56 eV in PBEsol. Its other charges were started only there, and on another site its levels may differ. Of the five sites that P has, only three were calculated.", "Aligned by the mean electrostatic potential, HSE06's valence-band top lies 0.15 eV below r²SCAN+rVV10's, and its conduction-band bottom 0.14 eV above r²SCAN+rVV10's, whose gap is 0.57 eV with the supercell's settings. Unless it is said below, a deep level stays put while those edges move, so its depth changes by that edge's shift.", "The level (+1/−1) takes more than one electron at once (negative U), and there the charge 0 lies 0.16 eV higher.", "At a charge of +1, it has 3 In at 2.22 to 2.31 Å, where P had 3 In at 2.61 Å, and lies 0.5 Å off the site. At a charge of −1, it has 2 In at 2.18 to 2.43 Å and 1 Ba at 2.64 Å, where P had 3 In at 2.61 Å (of which 1 In is now 3.16 Å away), and lies 0.8 Å off the site, and one In atom has moved 0.7 Å towards the defect's site.", "At a charge of 0 the defect can capture a hole from the valence-band top, which frees 0.54 eV. The atoms then move, by 3.2 amu^½ Å in mass-weighted distance, and give 0.16 eV to phonons, so the emission peaks at 0.38 eV. Of that relaxation, 0.04 eV is the correction for the cell's size, mostly for the ions' polarisation beyond it. The motion and its forces are only those within the cell. By the forces that set off that motion, the phonons' mean energy is 20 meV, and so the Huang–Rhys factor is 8.1. That makes the band 0.13 eV wide at half its height in the cold, and 0.22 eV at 300 K. The two states' parabolas cross 0.23 eV up, which is the classical barrier to capture without light. Any error in HSE06's gap passes into these energies. This capture is at the level (+1/0), 0.54 eV above the valence-band top and 0.31 eV below the conduction-band bottom. That isn't among the levels above, since the state at a charge of 0 misses being stable by 0.16 eV where it comes nearest. In that state, with one unpaired electron and 43% of the atoms' spin on five In and one O, it has 3 In at 2.24 to 2.30 Å, where P had 3 In at 2.61 Å, and lies 0.3 Å off the site. Stiff modes rule the phonons' mean energy, so the Huang–Rhys factor is a lower bound. In our tests in GaN, this method's emission peaks were 0.15 to 0.9 eV too low.", "The remaining notes are on the crystal's structure and ground state.", "At its size, the gap in r²SCAN+rVV10 is typically 20 to 40% too narrow, by our tests, and can be under half the real one."], "on_the_method": {"known_error": "Twenty donors' levels were 0.15 eV from measured ones on average, but the seven deeper than 0.1 eV were 0.4 off and the worst 1.4; formation energies were 0.5 eV off for Schottky and Frenkel pairs, nearly all in halides, and a like calculation of neutral oxygen vacancies was 0.8 eV off."}}, "run_times": {"this_property": ["Our DFT code, r²SCAN single point (48 atoms, 8 k-points): 37 s on 4 vCPUs (AMD EPYC).", "Our DFT code, r²SCAN single point (48 atoms, 40 k-points): 25 s on 16 vCPUs (AMD EPYC).", "Our DFT code, r²SCAN single point with band energies, 2 runs (48 atoms, 24 k-points): 30 s (bands at 5 k-points) and 77 s (bands at 68 k-points) on 16 vCPUs (AMD EPYC).", "Our DFT code, HSE06 single point with band energies (48 atoms, 5 k-points, bands at 1 k-point): 4.8 min on 32 vCPUs (AMD EPYC).", "Our DFT code, r²SCAN single point with band energies (48 atoms, 24 k-points, bands at 4 k-points): 43 s on 4 vCPUs (Intel Xeon 6975P-C).", "Our DFT code, r²SCAN DFPT Γ-point phonons, permittivity and Born charges with their ground state (48 atoms, 40 k-points, further k-points of its own for the field's response): 27 min on 16 vCPUs (AMD EPYC).", "pydefect, finite-size charge corrections, 19 runs: 2 to 5 s each on 4 vCPUs, summing to 59 s.", "Its runs, timed or not, include those on the perfect crystal, and any on an element, but not those behind its hull of competing phases."]}}